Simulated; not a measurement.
{"formula": "MnPS3", "space_group": "C2/m", "property": "infrared spectrum", "method": {"name": "PBEsol+U (U = 3.9 eV on Mn), from the harmonic vibrations at Γ and the Born charges", "program": "dft", "known_error": "In our tests of r²SCAN on 200 measured infrared and Raman lines of 41 crystals, half of the frequencies were within 1.6% and nine in ten within 7%, soft ones worst, but no intensity was compared with a measurement; none of those tests was in PBEsol+U."}, "notes": ["By symmetry, the optical modes are 8Ag + 7Bg, seen in Raman spectra alone; and 5Au + 7Bu, seen in infrared spectra alone.", "The lines are at their harmonic, transverse frequencies. Stability away from Γ wasn't calculated. Only some are described one by one, mostly the strongest. Intensities are areas, averaged over directions and for a mole of the formula as it's written. A relative one has the largest as 100, and is null where symmetry forbids the line. Brackets give the direction of the field that is absorbed. Only the main shares of the kinetic energy are given. A line with no motion named may still stretch bonds.", "The remaining notes are on the crystal's structure and ground state.", "Without a U, the gap in r²SCAN+rVV10 of a compound with moments on an open d shell can be several times too narrow.", "r²SCAN+rVV10 can choose the wrong magnetic order, or give one to a crystal that really has none."], "caution": "Some of these results are doubtful; see the notes after them.", "structure": {"cell": {"a": 6.03, "b": 10.449, "c": 6.781, "beta": 107.02}, "sites": [["Mn", "4g", 0, 0.1673, 0], ["P", "4i", 0.4438, 0, 0.8305], ["S", "4i", 0.2558, 0, 0.248], ["S", "8j", 0.2449, 0.3373, 0.2497]], "relaxed_in": "r²SCAN+rVV10", "starting_structure": "a calculated one from the Materials Project"}, "values": {"infrared_active_lines": 12, "strongest_line_cm-1": 558, "its_intensity_km_per_mol": 477, "total_intensity_km_per_mol": 1569, "highest_polar_longitudinal_frequency_cm-1": 589, "lines": [{"frequency_cm-1": 60, "symmetry": "Bg", "relative_intensity": null, "raman_active": true, "kinetic_energy": "Mn 60%, S 40%"}, {"frequency_cm-1": 149, "symmetry": "Au (∥ b)", "relative_intensity": 17, "raman_active": false, "kinetic_energy": "Mn 55%, S 32%"}, {"frequency_cm-1": 149, "symmetry": "Bu (⊥ b)", "relative_intensity": 16, "raman_active": false, "kinetic_energy": "Mn 55%, S 30%"}, {"frequency_cm-1": 179, "symmetry": "Au (∥ b)", "relative_intensity": 16, "raman_active": false, "kinetic_energy": "S 93%", "motion": "bends P₂S₆ groups"}, {"frequency_cm-1": 179, "symmetry": "Bu (⊥ b)", "relative_intensity": 26, "raman_active": false, "kinetic_energy": "S 89%", "motion": "bends P₂S₆ groups"}, {"frequency_cm-1": 181, "symmetry": "Au (∥ b)", "relative_intensity": 11, "raman_active": false, "kinetic_energy": "S 95%", "motion": "bends P₂S₆ groups"}, {"frequency_cm-1": 240, "symmetry": "Bu (⊥ b)", "relative_intensity": 14, "raman_active": false, "kinetic_energy": "S 88%", "motion": "bends P₂S₆ groups"}, {"frequency_cm-1": 241, "symmetry": "Au (∥ b)", "relative_intensity": 13, "raman_active": false, "kinetic_energy": "S 88%", "motion": "bends P₂S₆ groups"}, {"frequency_cm-1": 557, "symmetry": "Bu (⊥ b)", "relative_intensity": 100, "raman_active": false, "kinetic_energy": "P 61%, S 39%", "motion": "stretches P–S antisymmetrically"}, {"frequency_cm-1": 558, "symmetry": "Au (∥ b)", "relative_intensity": 100, "raman_active": false, "kinetic_energy": "P 61%, S 39%", "motion": "stretches P–S antisymmetrically"}], "all_absorbing_lines_cm-1": [147, 149, 149, 179, 179, 181, 240, 241, 303, 435, 557, 558], "their_relative_intensities": [2, 17, 16, 16, 26, 11, 14, 13, 9, 5, 100, 100]}, "ground_state": {"method": "r²SCAN+rVV10", "program": "dft", "energy_above_hull_meV_per_atom": 0, "magnetic_order": "antiferromagnetic"}, "notes_on_the_results": {"notes": ["Perturbation theory here doesn't take r²SCAN+rVV10 with spin, so the crystal was relaxed again in PBEsol+U, with a U of 3.9 eV on Mn. These results are for that crystal, and the structure that is given is the one from which it began. The new cell is 3.5% larger, and its gap on the k-mesh is 2.25 eV.", "The second strongest line, at 557 cm⁻¹, is 100% as strong as the strongest, so a small error could make them change places.", "The Born charges, as means over directions and each element's atoms, are 2.13 for Mn, 2.22 for P and −1.45 for S."]}, "run_times": {"this_property": ["PBEsol+U single point (10 atoms, 48 k-points, spin-polarised): 16 s on 4 vCPUs (Intel Xeon).", "PBEsol+U relaxation (10 atoms, 48 k-points, spin-polarised, 9 steps): 2.7 min on 4 vCPUs (Intel Xeon).", "PBEsol+U relaxation (10 atoms, 180 k-points, spin-polarised, 2 steps): 19 s on 16 vCPUs (AMD EPYC).", "PBEsol+U single point with band energies, 2 runs (10 atoms, 180 k-points, spin-polarised): 13 s (bands at 33 k-points) and 22 s (bands at 99 k-points) on 16 vCPUs (AMD EPYC).", "PBEsol+U single point with band energies (10 atoms, 180 k-points, bands at 11 k-points, spin-polarised): 52 s on 4 vCPUs (Intel Xeon).", "PBEsol+U DFPT Γ-point phonons, permittivity and Born charges with their ground state (10 atoms, 80 k-points, 96-point k-mesh for the field's response in a reduced basis, spin-polarised): 4.3 min on 16 vCPUs (AMD EPYC).", "Together these used 99 vCPU-minutes."]}}